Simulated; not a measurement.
{"material": "Pnma Ni₃B(010) on Fm-3m LaSe(100)", "family": "joints between two conductors", "design": {"substrate": "LaSe", "film": "Ni3B", "fit": 1}, "method": "One abrupt interface between two stoichiometric slabs in vacuum, at 0 K, with the film strained to the substrate. Indices are on the axes of each space group's standard setting. Each crystal was relaxed beforehand in r²SCAN+rVV10 in VASP. The learned potential PET-MAD ranked its faces and endings, and with D3 chose the arrangement, and but for magnetic metals and some other magnets set the film's thinning and inner displacements and each slab's far face, which DFT holds as they are. r²SCAN+rVV10 in our DFT code (PAW, 480 eV, dipole correction) relaxed up to 6 Å on each side of the interface, and the same atoms of each slab alone, for up to three pairs of endings. The values are those of the pair with the highest work of separation less the cost of its two cuts, which is the potential's less what the bare slabs gain in DFT.", "check_against_measurements": {"summary": "The works were compared with published values for 30 pairs. The 6 pairs of solid elements, whose values rest on estimated surface energies, were 0.27 J/m² off (root mean square), but the 24 of a metal on a carbide, nitride or boride, mostly measured as liquid drops and then raised by 28% (the median by which the solid metals' calculated surface energies exceed their liquids' measured surface tensions), were 1.3 J/m² too high on average, and their differences hardly beat predicting none (1.15 against 1.26 J/m²). The work functions of 41 faces, nearly all of elements, were 0.31 eV off, and 0.11 eV too low on average. Works between other compounds, and the distance, are unchecked. About a fifth of the library was added after this comparison: most of its magnets, ordered alloys and semimetals, every crystal of over 24 atoms, and those with Pr, Nd or a noble gas.", "properties": {"work of separation": {"bar": "missed, with an error in a change of 1.18 J/m², against a bar of 0.45 and 1.44 for predicting no change", "least_change_taken_as_resolved": "1.45 J/m²"}, "contact potential": {"bar": "missed, with an error in a change of 0.41 eV, against a bar of 0.30 and 0.82 for predicting no change", "least_change_taken_as_resolved": "0.45 eV"}}}, "warnings": ["Nothing tests how far the two crystals would react in time, or whether this interface could be grown. Other faces, endings or oxygen contents can give very different values."], "substrate": {"formula": "LaSe", "space_group": "Fm-3m", "lattice_lengths_A": [6.083, 6.083, 6.083], "face": "(100)", "cells_in_the_ending": 1, "outer_planes_before_relaxing": "LaSe, LaSe at 3.0 Å", "on_the_relaxed_bare_face": "each element's outermost atom lies at a depth of 0.0 Å for Se and 0.3 Å for La", "bare_work_function_eV": 2.31}, "film": {"formula": "Ni3B", "space_group": "Pnma", "lattice_lengths_A": [5.139, 6.54, 4.328], "face": "(010)", "cells_in_the_ending": 1, "outer_planes_before_relaxing": "Ni₂, Ni₂B₂ at 1.2 Å, Ni₂ at 2.5 Å", "on_the_relaxed_bare_face": "each element's outermost atom lies at a depth of 0.0 Å for Ni and 1.1 Å for B", "note": "The lattice lengths are the unstrained crystal's, and the bare levels the strained film's.", "bare_work_function_eV": 4.3}, "fit": "4 cells of Ni₃B(010) on 5 of LaSe(100), with [001] along [011], in 92.5 Å² and 168 atoms; the film is strained by +4.6% and −0.6% in the plane and −2.0% along its normal", "values": {"work_of_separation_J_per_m2": 2.96, "shortest_distance_across_A": 2.31, "contact_potential_eV": 1.99}, "standard_errors": {}, "definitions": {"work_of_separation_J_per_m2": "The energy to part the interface into two relaxed slabs, with the film still strained.", "shortest_distance_across_A": "The shortest distance between an atom of the substrate and one of the film.", "contact_potential_eV": "The film's work function less the substrate's, on the bare faces that join."}, "search": ["the learned potential PET-MAD, with D3's dispersion, relaxed 30 placings of 3 pairs of endings, and has a work of separation of 3.01 J/m² for this one", "LaSe ends, before relaxing and in one cell of its face, in LaSe, LaSe at 3.0 Å", "Ni₃B ends, before relaxing and in one cell of its face, in Ni₂, Ni₂B₂ at 1.2 Å, Ni₂ at 2.5 Å"], "other_endings": ["in the same DFT with Ni₃B ending in Ni₂, Ni₂ at 0.8 Å, Ni₂B₂ at 2.0 Å, which ranks 0.15 J/m² behind: contact potential +2.55 eV and work of separation 2.95 J/m², with a bare work function of 4.85 eV for Ni₃B and Ni–Se nearest across (its joined cell's furthest atom, of La, moved 0.35 Å)", "in the same DFT with Ni₃B ending in Ni₂B₂, Ni₂ at 1.2 Å, Ni₂ at 2.0 Å, which ranks 0.72 J/m² behind: contact potential +2.88 eV and work of separation 2.36 J/m², with a bare work function of 5.18 eV for Ni₃B and Ni–Se nearest across (its joined cell's furthest atom, of B, moved 0.69 Å)"], "bonding": "shortest distance across 2.31 Å (Ni–Se, the film's atom first); contacts within 1.17 times their covalent radii and 0.7 Å of both atoms' shortest: Ni–Se 8.6 per nm² at 2.31–2.77 Å, Ni–La 19.5 per nm² at 2.64–3.25 Å, B–La 4.3 per nm² at 3.06–3.24 Å", "structure": {"cell_A": [[4.302, 0.0, 0.0], [0.0, 21.508, 0.0], [0.0, 0.0, 38.4]], "symbols": "La Se La Se La Se La Se La Se La Se La Se La Se La Se La Se La Se La Se La Se La Se La Se La Se La Se La Se La Se La Se Ni Ni Ni Ni B B Ni Ni Ni Ni Ni Ni B B Ni Ni Ni Ni Ni Ni B B Ni Ni Ni Ni Ni Ni B B Ni Ni Ni Ni Ni Ni B B Ni Ni Ni Ni Ni Ni B B Ni Ni Ni Ni Ni Ni B B Ni Ni Ni Ni Ni Ni B B Ni Ni Ni Ni Ni Ni B B Ni Ni Ni Ni Ni Ni B B Ni Ni Ni Ni Ni Ni B B Ni Ni Ni Ni Ni Ni B B Ni Ni Ni Ni Ni Ni B B Ni Ni Ni Ni Ni Ni B B Ni Ni Ni Ni Ni Ni B B Ni Ni Ni Ni Ni Ni B B Ni Ni", "substrate_atoms": 40, "positions_from_the_learned_potential_A": [[2.15, 2.16, 7.93], [4.3, 0.01, 7.63], [4.3, 0.0, 10.78], [2.15, 2.15, 10.83], [2.13, 2.14, 13.75], [4.29, 21.49, 13.93], [4.23, 0.05, 17.25], [2.04, 2.1, 16.63], [2.15, 6.46, 7.93], [4.3, 4.31, 7.63], [4.3, 4.3, 10.78], [2.15, 6.46, 10.83], [2.14, 6.45, 13.82], [4.28, 4.3, 13.92], [4.12, 4.17, 17.27], [2.03, 6.34, 16.8], [2.15, 10.76, 7.93], [4.3, 8.61, 7.63], [4.3, 8.61, 10.78], [2.15, 10.76, 10.83], [2.16, 10.75, 13.82], [4.3, 8.6, 13.97], [4.27, 8.61, 17.27], [2.22, 10.86, 16.83], [2.15, 15.06, 7.93], [4.3, 12.91, 7.63], [4.3, 12.91, 10.78], [2.15, 15.06, 10.83], [2.18, 15.07, 13.75], [0.03, 12.9, 13.92], [0.15, 13.02, 17.25], [2.27, 15.1, 16.62], [2.15, 19.37, 7.93], [4.3, 17.21, 7.63], [4.3, 17.21, 10.78], [2.15, 19.36, 10.83], [2.16, 19.35, 13.82], [0.02, 17.22, 13.93], [0.12, 17.16, 17.26], [2.18, 19.35, 16.86], [0.42, 11.78, 30.77], [3.88, 14.46, 30.77], [2.65, 10.98, 29.7], [1.65, 13.67, 29.7], [3.51, 12.86, 29.65], [0.79, 15.55, 29.65], [3.86, 14.47, 28.43], [0.44, 11.78, 28.43], [2.59, 12.55, 27.68], [1.71, 15.24, 27.68], [3.76, 16.04, 26.46], [0.54, 13.35, 26.46], [2.96, 14.15, 26.47], [1.34, 11.46, 26.47], [1.71, 15.24, 25.27], [2.59, 12.55, 25.27], [0.44, 11.78, 24.49], [3.86, 14.47, 24.49], [2.69, 10.98, 23.3], [1.61, 13.68, 23.28], [3.49, 12.87, 23.28], [0.81, 15.56, 23.28], [3.85, 14.48, 22.07], [0.45, 11.76, 22.1], [2.61, 12.53, 21.32], [1.71, 15.24, 21.24], [3.81, 16.04, 20.01], [0.51, 13.33, 20.09], [2.97, 14.12, 20.13], [1.31, 11.45, 20.22], [1.77, 15.15, 18.87], [2.53, 12.48, 18.96], [0.42, 6.4, 30.77], [3.88, 9.09, 30.77], [2.65, 5.61, 29.7], [1.65, 8.3, 29.7], [3.51, 7.49, 29.65], [0.79, 10.18, 29.65], [3.86, 9.09, 28.43], [0.44, 6.4, 28.43], [2.59, 7.17, 27.68], [1.71, 9.86, 27.68], [3.76, 10.66, 26.46], [0.54, 7.97, 26.46], [2.96, 8.77, 26.47], [1.34, 6.08, 26.47], [1.71, 9.86, 25.27], [2.59, 7.17, 25.27], [0.44, 6.4, 24.49], [3.86, 9.09, 24.49], [2.69, 5.61, 23.29], [1.62, 8.3, 23.29], [3.49, 7.5, 23.29], [0.82, 10.17, 23.3], [3.87, 9.1, 22.09], [0.46, 6.41, 22.1], [2.62, 7.19, 21.3], [1.73, 9.84, 21.3], [3.83, 10.62, 20.07], [0.51, 8.01, 20.08], [2.94, 8.77, 20.09], [1.31, 6.14, 20.25], [1.76, 9.94, 18.92], [2.53, 7.15, 18.93], [0.42, 1.03, 30.77], [3.88, 3.71, 30.77], [2.65, 0.23, 29.7], [1.65, 2.92, 29.7], [3.51, 2.11, 29.65], [0.79, 4.8, 29.65], [3.86, 3.72, 28.43], [0.44, 1.03, 28.43], [2.59, 1.8, 27.68], [1.71, 4.48, 27.68], [3.76, 5.28, 26.46], [0.54, 2.59, 26.46], [2.96, 3.4, 26.47], [1.34, 0.71, 26.47], [1.71, 4.48, 25.27], [2.59, 1.79, 25.27], [0.44, 1.03, 24.49], [3.86, 3.72, 24.49], [2.68, 0.24, 23.27], [1.62, 2.91, 23.28], [3.49, 2.12, 23.28], [0.81, 4.8, 23.29], [3.86, 3.7, 22.08], [0.44, 1.06, 22.07], [2.57, 1.81, 21.25], [1.71, 4.46, 21.31], [3.83, 5.28, 20.09], [0.48, 2.62, 20.01], [2.93, 3.41, 20.08], [1.34, 0.71, 20.09], [1.76, 4.67, 18.97], [2.52, 1.83, 18.87], [0.42, 17.16, 30.77], [3.88, 19.84, 30.77], [2.65, 16.36, 29.7], [1.65, 19.05, 29.7], [3.51, 18.24, 29.65], [0.79, 20.93, 29.65], [3.86, 19.85, 28.43], [0.44, 17.16, 28.43], [2.59, 17.93, 27.68], [1.71, 20.61, 27.68], [3.76, 21.41, 26.46], [0.54, 18.72, 26.46], [2.96, 19.53, 26.47], [1.34, 16.84, 26.47], [1.71, 20.61, 25.27], [2.59, 17.92, 25.27], [0.44, 17.16, 24.49], [3.86, 19.85, 24.49], [2.68, 16.35, 23.28], [1.61, 19.05, 23.28], [3.48, 18.23, 23.29], [0.8, 20.94, 23.27], [3.83, 19.83, 22.1], [0.43, 17.14, 22.07], [2.58, 17.89, 21.28], [1.68, 20.63, 21.3], [3.78, 21.44, 20.09], [0.46, 18.68, 20.08], [2.99, 19.56, 20.24], [1.39, 16.81, 20.03], [1.78, 20.57, 18.93], [2.54, 18.09, 18.92]], "relaxed_positions_A": [[2.15, 2.16, 7.93], [4.3, 0.01, 7.63], [4.3, 0.0, 10.78], [2.15, 2.15, 10.83], [2.14, 2.14, 13.74], [4.3, 21.49, 13.93], [4.24, 0.03, 17.24], [2.06, 2.1, 16.62], [2.15, 6.46, 7.93], [4.3, 4.31, 7.63], [4.3, 4.3, 10.78], [2.15, 6.46, 10.83], [2.14, 6.45, 13.81], [4.28, 4.3, 13.93], [4.13, 4.17, 17.27], [2.04, 6.35, 16.8], [2.15, 10.76, 7.93], [4.3, 8.61, 7.63], [4.3, 8.61, 10.78], [2.15, 10.76, 10.83], [2.15, 10.75, 13.82], [4.3, 8.6, 13.96], [4.26, 8.62, 17.25], [2.2, 10.86, 16.83], [2.15, 15.06, 7.93], [4.3, 12.91, 7.63], [4.3, 12.91, 10.78], [2.15, 15.06, 10.83], [2.16, 15.07, 13.74], [0.01, 12.9, 13.93], [0.13, 13.03, 17.24], [2.25, 15.11, 16.62], [2.15, 19.37, 7.93], [4.3, 17.21, 7.63], [4.3, 17.21, 10.78], [2.15, 19.36, 10.83], [2.16, 19.35, 13.81], [0.01, 17.22, 13.93], [0.12, 17.17, 17.26], [2.18, 19.35, 16.87], [0.42, 11.78, 30.8], [3.88, 14.46, 30.8], [2.65, 10.98, 29.73], [1.65, 13.67, 29.73], [3.51, 12.86, 29.68], [0.79, 15.56, 29.68], [3.86, 14.47, 28.46], [0.44, 11.78, 28.46], [2.59, 12.55, 27.72], [1.71, 15.24, 27.72], [3.76, 16.04, 26.49], [0.54, 13.35, 26.49], [2.96, 14.15, 26.51], [1.34, 11.46, 26.51], [1.71, 15.24, 25.31], [2.59, 12.55, 25.3], [0.44, 11.78, 24.52], [3.86, 14.47, 24.52], [2.69, 10.97, 23.33], [1.61, 13.68, 23.3], [3.5, 12.88, 23.31], [0.8, 15.56, 23.3], [3.86, 14.47, 22.09], [0.45, 11.76, 22.13], [2.61, 12.54, 21.35], [1.72, 15.25, 21.26], [3.82, 16.05, 20.05], [0.52, 13.36, 20.11], [2.97, 14.11, 20.13], [1.29, 11.47, 20.23], [1.77, 15.16, 18.87], [2.53, 12.46, 18.99], [0.42, 6.4, 30.8], [3.88, 9.09, 30.8], [2.65, 5.61, 29.73], [1.65, 8.3, 29.73], [3.51, 7.49, 29.68], [0.79, 10.18, 29.68], [3.86, 9.1, 28.46], [0.44, 6.4, 28.46], [2.59, 7.18, 27.72], [1.71, 9.86, 27.72], [3.76, 10.66, 26.49], [0.54, 7.97, 26.49], [2.96, 8.77, 26.51], [1.34, 6.09, 26.51], [1.71, 9.86, 25.31], [2.59, 7.17, 25.3], [0.44, 6.41, 24.52], [3.86, 9.1, 24.52], [2.7, 5.6, 23.31], [1.62, 8.29, 23.32], [3.5, 7.49, 23.32], [0.81, 10.18, 23.33], [3.87, 9.1, 22.12], [0.46, 6.4, 22.13], [2.62, 7.2, 21.32], [1.73, 9.84, 21.32], [3.84, 10.62, 20.11], [0.51, 8.03, 20.11], [2.94, 8.77, 20.09], [1.3, 6.15, 20.27], [1.77, 9.94, 18.94], [2.51, 7.15, 18.94], [0.42, 1.03, 30.8], [3.88, 3.71, 30.8], [2.65, 0.23, 29.73], [1.65, 2.92, 29.73], [3.51, 2.11, 29.68], [0.79, 4.8, 29.68], [3.86, 3.72, 28.46], [0.44, 1.03, 28.46], [2.59, 1.8, 27.72], [1.71, 4.48, 27.72], [3.76, 5.28, 26.49], [0.54, 2.6, 26.49], [2.96, 3.4, 26.51], [1.34, 0.71, 26.51], [1.71, 4.48, 25.31], [2.59, 1.79, 25.3], [0.44, 1.03, 24.52], [3.86, 3.72, 24.52], [2.68, 0.24, 23.3], [1.62, 2.91, 23.31], [3.5, 2.12, 23.31], [0.81, 4.8, 23.32], [3.86, 3.7, 22.11], [0.44, 1.05, 22.09], [2.57, 1.83, 21.26], [1.71, 4.46, 21.33], [3.83, 5.3, 20.13], [0.48, 2.63, 20.05], [2.95, 3.43, 20.07], [1.34, 0.71, 20.09], [1.77, 4.68, 19.0], [2.52, 1.83, 18.87], [0.42, 17.16, 30.8], [3.88, 19.84, 30.8], [2.65, 16.36, 29.73], [1.65, 19.05, 29.73], [3.51, 18.24, 29.68], [0.79, 20.93, 29.68], [3.86, 19.85, 28.46], [0.44, 17.16, 28.46], [2.59, 17.93, 27.72], [1.71, 20.62, 27.72], [3.76, 21.42, 26.49], [0.54, 18.73, 26.49], [2.96, 19.53, 26.51], [1.34, 16.84, 26.51], [1.71, 20.61, 25.31], [2.59, 17.93, 25.3], [0.44, 17.16, 24.52], [3.86, 19.85, 24.52], [2.68, 16.35, 23.3], [1.61, 19.04, 23.3], [3.49, 18.23, 23.32], [0.8, 20.95, 23.3], [3.84, 19.83, 22.12], [0.44, 17.14, 22.1], [2.58, 17.88, 21.3], [1.68, 20.64, 21.32], [3.77, 21.47, 20.12], [0.46, 18.69, 20.12], [3.01, 19.58, 20.26], [1.38, 16.82, 20.02], [1.79, 20.57, 18.95], [2.53, 18.11, 18.95]], "largest_force_eV_per_A": 0.016}, "run_times": ["structure search with the learned potential PET-MAD and D3 (168 atoms): 257 s on 16 vCPUs (AMD EPYC).", "r²SCAN+rVV10 relaxation of a slab in our DFT code, 7 runs (40 to 168 atoms): 60 to 3,641 s each on 16 vCPUs (Intel Xeon).", "r²SCAN+rVV10 single point of a slab in our DFT code, 7 runs (40 to 168 atoms): 42 to 1,073 s each on 16 vCPUs (Intel Xeon)."]}